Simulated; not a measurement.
{"formula": "BiSe2", "space_group": "C2/m", "property": "Seebeck coefficient against doping and temperature", "of": {"carriers": "electrons"}, "method": {"name": "Boltzmann equation at a constant relaxation time, on r²SCAN's bands with spin–orbit coupling and without rVV10", "program": "The DFT code and BoltzTraP2 26.3.1", "known_error": "In our tests on 18 doped crystals with gaps under 1 eV in r²SCAN, it missed 76 measured coefficients by 24 μV/K in the median, and nine in ten by under 100."}, "notes": ["BoltzTraP2 interpolated the bands from 650 k-points that symmetry leaves distinct, and misses further points near the edges by about 1 meV.", "The undoped values hang on the gap, and the coefficient above all on the assumption that electrons and holes have the same relaxation time. At 300 K they hold only for a perfect crystal, since a real one's defects can outnumber so few carriers.", "Each mass is that of one parabolic band with as many electrons and the same conductivity or Seebeck coefficient. Those are of the electrons alone, and count the undoped crystal's own among them.", "The values without an axis are for grains of all orientations side by side. In so low a symmetry the axes are the conductivity's principal ones, which are found anew at each doping and temperature.", "While one sign of carrier conducts, the coefficient depends on how the relaxation time changes with energy, and not on its length. The second set of values has scattering in proportion to the density of states, which in doped crystals missed measurements by more, nearly always falling short, and sometimes had the wrong sign.", "Doping only moves the Fermi level in the static crystal's bands, which is crude at 10²¹ per cm³. Phonon drag and polarons are left out, and whether the crystal can be so doped or so heated isn't calculated.", "The remaining notes are on the crystal's structure and ground state.", "The ground state's two gaps alone don't show whether spin–orbit coupling has inverted the bands.", "Without spin–orbit coupling, the gap in r²SCAN+rVV10 of a compound of Pb, Bi or Po can be far wider than the real one, as it is in PbTe and Bi₂Te₃.", "With spin–orbit coupling a gap in r²SCAN+rVV10 is usually too narrow, unless the bands are inverted, so it needn't be nearer the real one than the gap without."], "caution": "Some of these results are doubtful; see the notes after them.", "structure": {"cell": {"a": 11.213, "b": 4.103, "c": 8.035, "beta": 107.4}, "sites": [["Bi", "4i", 0.1013, 0, 0.3275], ["Se", "4i", 0.351, 0, 0.3911], ["Se", "4i", 0.3903, 0, 0.9299]], "relaxed_in": "r²SCAN+rVV10", "starting_structure": "a calculated one from the Alexandria database"}, "values": {"net_doping_per_cm3": [1e+18, 1e+19, 1e+20, 1e+21], "seebeck_coefficient_microvolt_per_K": {"300 K": [-326, -144, -46, null], "600 K": [-136, -216, -105, null], "900 K": [-51, -128, -155, null]}, "seebeck_coefficient_with_scattering_by_density_of_states_microvolt_per_K": {"300 K": [-281, -102, 0, null], "600 K": [-256, -165, -18, null], "900 K": [-177, -162, -51, null]}, "seebeck_coefficient_by_axis_microvolt_per_K": {"best conducting": {"300 K": [-316, -133, -53, null], "600 K": [-104, -194, -122, null], "900 K": [7, -73, -182, null]}, "second": {"300 K": [-333, -151, -33, null], "600 K": [-222, -235, -75, null], "900 K": [-154, -212, -113, null]}, "third": {"300 K": [-371, -180, -60, null], "600 K": [-5, -240, -129, null], "900 K": [28, -52, -166, null]}}, "conductivity_over_relaxation_time_1e18_per_ohm_m_s": {"300 K": [0.14, 1.3, 8.3, null], "600 K": [0.36, 1.1, 7.8, null], "900 K": [1.5, 1.8, 7.2, null]}, "conductivity_over_relaxation_time_by_axis_1e18_per_ohm_m_s": {"best conducting": {"300 K": [0.23, 2.0, 12, null], "600 K": [0.55, 1.6, 11, null], "900 K": [2.1, 2.4, 11, null]}, "second": {"300 K": [0.16, 1.6, 9.9, null], "600 K": [0.41, 1.4, 8.9, null], "900 K": [1.8, 2.3, 7.6, null]}, "third": {"300 K": [0.026, 0.29, 3.1, null], "600 K": [0.13, 0.34, 3.1, null], "900 K": [0.75, 0.81, 3.0, null]}}, "undoped_seebeck_coefficient_microvolt_per_K": {"300 K": -178, "600 K": -67, "900 K": -40}, "undoped_seebeck_coefficient_with_scattering_by_density_of_states_microvolt_per_K": {"300 K": -438, "600 K": -262, "900 K": -178}, "undoped_seebeck_coefficient_by_axis_microvolt_per_K": {"best conducting": {"300 K": -152, "600 K": -33, "900 K": 19}, "second": {"300 K": -312, "600 K": -164, "900 K": -143}, "third": {"300 K": 146, "600 K": 66, "900 K": 35}}, "undoped_conductivity_over_relaxation_time_1e18_per_ohm_m_s": {"300 K": 0.006, "600 K": 0.33, "900 K": 1.5}, "undoped_conductivity_over_relaxation_time_by_axis_1e18_per_ohm_m_s": {"best conducting": {"300 K": 0.01, "600 K": 0.49, "900 K": 2.1}, "second": {"300 K": 0.0062, "600 K": 0.35, "900 K": 1.7}, "third": {"300 K": 0.0018, "600 K": 0.13, "900 K": 0.75}}, "undoped_carriers_of_each_sign_per_cm3": {"300 K": 3e+16, "600 K": 2e+18, "900 K": 1.2e+19}, "fermi_level_above_the_conduction_band_bottom_eV": {"300 K": [-0.04, 0.04, 0.22, null], "600 K": [-0.08, 0.0, 0.19, null], "900 K": [-0.06, -0.03, 0.15, null]}, "conductivity_mass_in_electron_masses": {"300 K": [0.2, 0.22, 0.34, null], "600 K": [0.25, 0.26, 0.36, null], "900 K": [0.32, 0.33, 0.4, null]}, "seebeck_mass_in_electron_masses": {"300 K": [0.27, 0.27, 0.33, null], "600 K": [0.29, 0.29, 0.41, null], "900 K": [0.37, 0.37, 0.48, null]}, "highest_power_factor_over_relaxation_time_1e10_W_per_m_K2_s": {"300 K": 5.2, "600 K": 15, "900 K": 25}, "doping_at_that_power_factor_per_cm3": {"300 K": 4e+20, "600 K": 4e+20, "900 K": 4e+20}, "seebeck_coefficient_at_that_power_factor_microvolt_per_K": {"300 K": -47, "600 K": -78, "900 K": -104}, "with_a_coefficient_of_at_least_100_microvolt_per_K": {"highest_power_factor_over_relaxation_time_1e10_W_per_m_K2_s": {"300 K": 2.7, "600 K": 9.3}, "doping_at_that_power_factor_per_cm3": {"300 K": 9e+18, "600 K": 1e+20}, "seebeck_coefficient_at_that_power_factor_microvolt_per_K": {"300 K": -152, "600 K": -100}}, "gap_of_these_bands_eV": 0.29}, "ground_state": {"method": "r²SCAN+rVV10", "program": "dft", "energy_above_hull_meV_per_atom": 37, "magnetic_order": "none"}, "notes_on_the_results": {"notes": ["The undoped crystal's own electrons and holes change the coefficient by 10 μV/K or more up to 10¹⁹ per cm³ at 600 K and up to 10¹⁹ at 900 K, and the second set's often at heavier doping and lower temperature too. Those values hang on the gap, and on giving electrons and holes the same relaxation time. r²SCAN usually makes a gap too narrow. HSE06 gives these bands a gap of 0.45 eV.", "The bands have a gap of 0.29 eV, against a gap of 0.80 eV without spin–orbit coupling.", "Within 0.3 eV of their bottom, the conduction bands have minima at the zone-boundary point k = (1, 0, −0.5) (one valley) and at a point near k = (1, 0.25, 0) (2 valleys, 0.29 eV higher). Here k is in the reciprocal axes of the conventional cell. Valleys with a barrier of under 15 meV between them count as one.", "A null Seebeck coefficient at one doping is where the Fermi level would lie over 0.5 eV beyond the gap, which wasn't calculated.", "The highest power factor is sought among the dopings of 10¹⁷ to 10²¹ per cm³ that give the coefficient the carriers' own sign, and leave the Fermi level within 0.5 eV of the gap. At 300 and 600 K its coefficient is under 100 μV/K in size, so the carriers' own conduction of heat would leave a poor thermoelectric.", "The remaining notes are on the crystal's structure and ground state.", "The crystal's relaxation moved far from the starting structure.", "The crystal's relaxation began in space group P-1 with 6 atoms in the primitive cell, and ended within 0.03 Å of the higher symmetry of space group C2/m.", "Another structure of this formula, one from the Materials Project in space group C2/m too but with its atoms arranged differently, lies 22 meV per atom below the crystal."]}, "run_times": {"this_property": ["r²SCAN single point, 2 runs (6 atoms): 9 s (64 k-points) and 16 s (216 k-points) on 4 vCPUs (AMD EPYC).", "r²SCAN single point with band energies (6 atoms, 160 k-points, bands at 371 k-points): 13 s on 16 vCPUs (AMD EPYC).", "r²SCAN single point with band energies, 4 runs (6 atoms, 160 k-points): from 15 s (bands at 45 k-points) to 19 s (bands at 15 k-points) on 4 vCPUs (AMD EPYC), summing to 71 s.", "r²SCAN+SOC single point with band energies, 3 runs (6 atoms, 120 k-points): from 36 s (bands at 273 k-points) to 55 s (bands at 110 k-points) on 16 vCPUs, summing to 2.4 min.", "BoltzTraP2, band interpolation and Boltzmann transport (6 atoms, 5 bands, 650 irreducible k-points): 10 s on 4 vCPUs (Intel Xeon).", "BoltzTraP2, band interpolation and search for valleys (6 atoms, 5 bands, 650 irreducible k-points): 7 s on 4 vCPUs (Intel Xeon).", "Together these used 49 vCPU-minutes."]}}